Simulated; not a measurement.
{"formula": "MgTe", "space_group": "Cmcm", "property": "electric field gradients and quadrupole couplings", "method": {"name": "r²SCAN+rVV10", "program": "dft", "known_error": "In our tests on 74 crystals, 83 quadrupole couplings of various elements lay typically 10% from the measured ones, and within 25% four times in five, though small ones can be far off."}, "notes": ["The gradients are for atoms at rest. Vzz is the tensor's principal value of largest size. A coupling is the size of eQVzz/h, for the isotope's tabulated quadrupole moment Q (Stone, IAEA, INDC(NDS)-0833, 2021).", "Spin–orbit coupling is left out, which can move the gradients at and beside Te. In our tests it moved some heavy elements' by next to nothing, and Bi's in Bi₂Se₃ by over half.", "The remaining notes are on the crystal's structure and ground state.", "The gap in r²SCAN+rVV10 is typically 20 to 30% too narrow, by our tests.", "With spin–orbit coupling a gap in r²SCAN+rVV10 is usually too narrow, so it needn't be nearer the real one than the gap without."], "caution": "The crystal's structure or ground state is in some doubt; see the notes after the results.", "structure": {"cell": {"a": 4.657, "b": 13.435, "c": 4.7}, "sites": [["Mg", "4c", 0, 0.2489, 0.25], ["Te", "4c", 0, 0.8677, 0.25]], "relaxed_in": "r²SCAN+rVV10", "starting_structure": "a calculated one from the Open Quantum Materials Database"}, "values": {"sites": {"Mg": {"Vzz_1e21_V_per_m2": 0.62, "asymmetry": 0.09, "Vzz_axis": "along b", "isotope": "25Mg", "quadrupole_coupling_size_MHz": 2.97, "highest_NQR_line_MHz": 0.891}, "Te": {"Vzz_1e21_V_per_m2": -3.44, "asymmetry": 0.25}}}, "ground_state": {"method": "r²SCAN+rVV10", "program": "dft", "energy_above_hull_meV_per_atom": 133, "magnetic_order": "none"}, "notes_on_the_results": {"notes": ["The remaining notes are on the crystal's structure and ground state.", "The crystal lies 133 meV per atom above another structure of this formula, a measured one (COD 1538744) in space group P6_3mc."]}, "run_times": {"this_property": ["r²SCAN+rVV10 single point with electric field gradients (4 atoms, 270 k-points): 13 s on 4 vCPUs (Intel Xeon)."]}}